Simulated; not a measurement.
{"formula": "Ni6GeB2", "space_group": "Immm", "property": "orbital make-up of the electronic states", "method": {"name": "r²SCAN, with Löwdin's projections of the states", "program": "our DFT code", "known_error": "In our tests on 61 crystals, our DFT code and VASP agreed within 0.05 eV on a centre and 1 point on a share nine times in ten, but another choice of orbitals often changes a share by 10 to 60% of itself, and typically moves a centre by 0.1 eV, or by 0.3 for an early metal's d and 0.7 for a metal's p."}, "notes": ["Our DFT code projects the states on free atoms' orbitals, made orthogonal by Löwdin's method, and our own script averages over energy, so counts and shares are approximate.", "A shell's centre is the mean energy of the middle 80% of its filled states, over all its element's atoms, and its marks are the means around their 10% and 90% points. Its count includes its share of the bonds, so a formally empty shell has one too.", "Energies are from the Fermi level, and states are counted down to −12 eV, or −17 for Ge 4s, Ge 4p and B 2p. A shell may have gaps between its marks, so its centre is a mean and needn't be a level. Weight in a distant band can pull a mark far out, and the centre too.", "Densities of states are of both spins, and are converged to about 5%, except beside narrow peaks and in dips. Those at the Fermi level are averaged over about 0.1 eV, so beside a steep edge they take in its tail.", "The rest of the states lies in shells that aren't named, such as most elements' outer s, or in no orbital, as between the atoms. Most metals' empty p shells aren't projected on, so their neighbours' counts and shares take in part of that weight."], "structure": {"cell": {"a": 6.68, "b": 6.86, "c": 7.583}, "sites": [["Ni", "8l", 0, 0.2039, 0.2408], ["Ni", "8m", 0.3113, 0, 0.327], ["Ni", "8n", 0.2962, 0.1885, 0], ["Ge", "2a", 0, 0, 0], ["Ge", "2c", 0.5, 0.5, 0], ["B", "4g", 0, 0.352, 0], ["B", "4j", 0.5, 0, 0.1202]], "relaxed_in": "r²SCAN", "starting_structure": "a calculated one from the Alexandria database"}, "values": {"filled_shells": {"Ni 3d": {"electrons_per_atom": 8.8, "centre_eV": -2.32, "lower_mark_eV": -4.5, "upper_mark_eV": -0.8}, "Ge 4s": {"electrons_per_atom": 1.4, "centre_eV": -10.4, "lower_mark_eV": -12.5, "upper_mark_eV": -5.2}, "Ge 4p": {"electrons_per_atom": 3.1, "centre_eV": -5.18, "lower_mark_eV": -8.1, "upper_mark_eV": -2.2}, "B 2p": {"electrons_per_atom": 2.8, "centre_eV": -5.46, "lower_mark_eV": -9.2, "upper_mark_eV": -2.4}}, "states_at_the_fermi_level_per_eV_per_atom": 0.55, "mean_states_per_eV_per_atom_in_ranges_from_the_fermi_level": {"−1.5 to 0 eV": 1.27, "−0.3 to 0 eV": 0.5, "0 to 0.3 eV": 0.49, "0 to 1.5 eV": 0.38}, "shares_at_the_fermi_level_percent": {"Ni 3d": 73, "B 2p": 11, "Ge 4p": 6, "Ge 4s": 1, "the rest": 9}, "states_at_the_fermi_level_per_eV_per_atom_of_its_element": {"Ni 3d": 0.6, "Ge 4s": 0.032, "Ge 4p": 0.32, "B 2p": 0.28}}, "ground_state": {"method": "r²SCAN", "program": "our DFT code", "energy_above_hull_meV_per_atom": 45, "magnetic_order": "none"}, "notes_on_the_results": {"notes": ["Within 1.5 eV of the Fermi level the density of states, per eV and atom and averaged over about 0.1 eV, is highest (1.86) at −1.45 eV. Within 1.5 eV of the Fermi level it is lowest (0.27) at +1.45 eV."]}, "run_times": {"this_property": ["Our DFT code, r²SCAN single point with density of states (18 atoms, 8×8×8 k-mesh, 14×14×14 k-mesh for the density of states): 2.5 min on 16 vCPUs (Intel Xeon)."]}}